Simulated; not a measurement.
{"film": "amorphous In–Ga–Zn oxide (In:Ga:Zn = 4:2:3)", "defect": "one added H", "method": "Plane-wave PAW DFT in VASP 6.6.1, with the potentials In_d, Ga_d_GW, Zn, O and H, at 450 eV, in a periodic amorphous cell of about 72 metal atoms, made self-consistent at the one k-point (¼, ¼, ¼). Each run begins with a rough one in PBEsol, which in a charged cell gives a BRMIX warning, as it starts from neutral atoms. Every run is a single point at a structure that r²SCAN relaxed in our DFT code, in a cell that a learned potential had quenched. A defect's structure is a minimum from a search about one site. It needn't be the lowest there, nor its charge the stable one. The cell has one defect for about 100 O, and a uniform background cancels any charge. Its O are matched to the perfect film's by the least movement, which also names any vacant site, and a distance from the defect is from the nearest of that site and its H. r²SCAN and LAK are meta-GGAs, and HSE06 is a screened hybrid. A quadrupole coupling, as NMR sees it, is C_Q = eQV_zz/h, where V_zz is the largest principal value in size of the electric field gradient at the nucleus, with the atoms at rest and no spin. η is that tensor's asymmetry, from 0 to 1, and near 1 the sign of C_Q means little. Q is 2.85783 for ²H, −25.58 for ¹⁷O, 772 for ¹¹⁵In, 107 for ⁷¹Ga and 122 for ⁶⁷Zn, in mb (Pyykkö, Mol. Phys. 116, 1328, 2018), the last good to 8%. The cores are frozen, so their polarisation is left out. The atoms described are any H, any hydroxyl's O, the nearest metal to any H on metal and, where electrons are trapped, the nearby metal or pair of metals whose spheres gain most s electrons in r²SCAN. Beside an H, those must also match the metals that hold the electrons in our DFT code. If that leaves no O or no metal, the most changed one is added, which is that within 4 Å whose 1s level the defect moves most, up or down. In, Ga and Zn count as bonded to O within 2.65, 2.35 and 2.5 Å, and to H within 2.45, 2.2 and 2.25, and H to O within 1.3.", "film's_making": "The film is modelled by 6 cubic, periodic and stoichiometric cells of 168 atoms, with no surface and no hydrogen of their own. A learned potential cooled each from a melt, at 10 K/ps from 1,900 to 700 K, at no pressure. 2 more of this film's cells were dropped for beginning to crystallise. r²SCAN relaxed the cells to zero pressure, though a cube keeps a shear stress of about 1 GPa, and aged them: it put a vacancy (neutral, and +2) or a proton at each O, or a hydride beside each metal atom, relaxed, undid that and relaxed again, and kept any form that was over 0.04 eV lower with no O–O or metal–metal bond. A wider search can still find lower ones. A sputtered or ALD film isn't made so, and its structure may differ.", "known_errors": "Against PySCF's r²SCAN with all electrons in 11 small molecules, the gradients at In, Ga and Zn were on average 10 to 12% too small with the usual potentials, and 2 to 4% with semicore ones, which free the next s and p shells. With either they were about 4% too small at O, and 3% too large at H. In four cells of amorphous InGaZnO₄, semicore potentials raised In's by 10%, Ga's by 9% and Zn's by 4%. No value here is corrected for that. In five defects' cells with the usual potentials, a cutoff of 600 eV or four k-points moved an element's in r²SCAN by under 1% on average. No larger cell was tried, and no second code has repeated a film.", "lab_check": "Against seven measured couplings of Zn, Ga and O in crystalline oxides and hydroxides, r²SCAN's median miss was 20%, which misses our bar of 15%, LAK's 20% and HSE06's 18%. r²SCAN's were 20 to 26% too small at three Ga, 43% at the one Zn, and up to 17% too large at three O. With semicore potentials, which we tried afterwards, its median miss was 18%. We found none at In or H, or in a film.", "series": "Quadrupole couplings: added H atoms in amorphous In–Ga–Zn oxide (In:Ga:Zn = 4:2:3)", "cell": {"name": "cell 3, site 149", "atoms_with_no_defect": "In32 Ga16 Zn24 O96", "side_Å": 13.0, "film's_density_g/cm³": 6.04}, "charge": "−1", "hydrogen_is": "H on metal", "atoms_within_4_Å_of_the_defect_or_described_below,_by_their_numbers_in_this_cell,_xyz_in_Å": "H 168: 0.00 0.00 0.00; Zn 69: 0.72 0.23 -1.52; Zn 60: -0.07 1.25 1.23; In 14: -1.53 -1.45 1.12; O 103: -1.48 2.20 0.33; O 108: 0.37 -2.37 1.37; O 96: -1.44 -2.21 -0.83; O 83: -0.99 0.09 2.62; O 135: 1.60 -1.44 -1.94; O 149: 1.79 1.84 -1.35; In 5: 2.23 -1.54 1.66; O 92: 1.48 2.30 1.63; Ga 44: -2.92 1.24 -0.32; In 8: 0.59 -3.03 -0.82; O 137: 3.28 -0.19 0.39; O 121: -2.68 0.46 -1.97; O 165: -3.30 -0.08 0.96; O 166: 0.29 0.86 -3.38; In 19: 3.22 2.00 0.32; Zn 55: -1.34 1.99 -3.08; O 146: 1.97 -0.31 3.37; O 75: 2.58 -2.96 0.04", "about_this_form": ["This form came from a search for H on metal, which usually isn't the lowest at this charge: in r²SCAN a hydroxyl beside a metal–metal bond is often lower.", "The film doesn't go back once this defect is undone, so its changes include a lasting rearrangement."], "nuclei": [{"nucleus": "²H of atom 168", "is": "an H on metal", "neighbours_(and_how_many_O_each_metal_has)": "Zn at 1.70 Å (3 O), Zn at 1.75 Å (3 O), In at 2.39 Å (5 O); nearest O at 2.67 and 2.76 Å", "C_Q_MHz": {"r²SCAN": 0.049, "LAK": 0.05, "HSE06": 0.051}, "η": {"r²SCAN": 0.65, "LAK": 0.67, "HSE06": 0.64}}, {"nucleus": "¹⁷O of atom 108", "is": "the most changed O within 4 Å", "neighbours_(and_how_many_O_each_metal_has)": "In at 2.06 Å (5 O), Zn at 2.07 Å (4 O), In at 2.13 Å (5 O), In at 2.30 Å (6 O)", "from_the_defect_Å": 2.76, "in_the_perfect_film": "Zn at 2.06 Å (4 O), Zn at 2.06 Å (4 O), In at 2.16 Å (5 O), In at 2.20 Å (5 O)", "moved_from_there_Å": 2.03, "in_the_perfect_film_in_r²SCAN": {"C_Q_MHz": 2.25, "η": 0.8}, "C_Q_MHz": {"r²SCAN": 2.1, "LAK": 1.98, "HSE06": 2.18}, "η": {"r²SCAN": 0.89, "LAK": 0.81, "HSE06": 0.97}}, {"nucleus": "⁶⁷Zn of atom 69", "is": "the nearest metal to an H on metal", "neighbours": "O at 1.94, 1.94 and 2.01 Å; H at 1.70 Å; nearest metal In at 2.97 Å", "from_the_defect_Å": 1.7, "in_the_perfect_film": "O at 1.94, 1.95, 2.04 and 2.06 Å; nearest metal In at 2.97 Å", "moved_from_there_Å": 0.18, "in_the_perfect_film_in_r²SCAN": {"C_Q_MHz": 27.7, "η": 0.43}, "C_Q_MHz": {"r²SCAN": 21.9, "LAK": 22.4, "HSE06": 22.2}, "η": {"r²SCAN": 0.49, "LAK": 0.47, "HSE06": 0.47}}], "other_atoms_within_4_Å": {"columns": "the atom (and its neighbours), its distance from the defect in Å, C_Q in MHz in the perfect film in r²SCAN, the same here in r²SCAN, LAK and HSE06, and η here in r²SCAN", "rows": ["Zn 60 (3 O and 1 H, was 4 O) 1.75 19.2 17.6 17.7 17.7 0.81", "In 14 (5 O and 1 H, was 5 O) 2.39 209 -116 -115 -122 0.66", "O 103 (InGaZn) 2.67 4.68 4.89 4.48 5.15 0.15", "O 96 (In3Zn) 2.76 2.73 2.11 1.94 2.30 0.68", "O 83 (In2Zn2) 2.80 -2.08 2.78 2.60 2.89 0.77", "O 135 (In3Zn) 2.89 2.77 2.52 2.39 2.61 0.57", "O 149 (In3Zn) 2.90 -1.31 -1.36 -1.32 -1.43 0.82", "In 5 (5 O) 3.18 191 158 156 166 0.70", "O 92 (In3Zn) 3.19 2.74 2.66 2.55 2.70 0.20", "Ga 44 (4 O) 3.19 -12.2 -12.3 -12.3 -12.7 0.72", "In 8 (6 O, was 5 O) 3.20 -254 -221 -218 -235 0.34", "O 137 (In3) 3.31 5.40 5.60 5.16 5.90 0.32", "O 121 (In2GaZn) 3.35 -3.78 -3.71 -3.53 -3.86 0.24", "O 165 (InGa2Zn) 3.43 2.92 2.72 2.58 2.85 0.23", "O 166 (In2Zn2) 3.50 1.58 -1.42 -1.38 1.48 0.88", "In 19 (6 O) 3.80 -85 130 127 136 0.33", "Zn 55 (5 O) 3.90 35.7 35.8 36.8 35.9 0.29", "O 146 (In3Ga) 3.91 2.18 1.56 -1.47 1.66 0.93", "O 75 (In4) 3.93 3.20 1.91 1.82 1.97 0.63"]}, "run_times": ["r²SCAN ground state, with core levels and field gradients, in VASP, 2 runs (168 to 169 atoms): 706 to 767 s each on 16 vCPUs (AMD EPYC).", "LAK ground state, with core levels and field gradients, in VASP (169 atoms): 868 s on 16 vCPUs (AMD EPYC).", "HSE06 ground state, with core levels and field gradients, in VASP (169 atoms): 3,052 s on 16 vCPUs (Intel Xeon)."]}